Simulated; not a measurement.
{"molecule": "RuH2", "what": "The cross section and rate for the ionisation of ruthenium dihydride by electrons, with its polarisability, in the gas", "formula": "H2Ru", "about": "Each species is calculated as one molecule in vacuum, in its lowest form found. Molecules are chosen to fill series, and some have never been made.", "series": ["The ions of MH2, in the gas", "The ions of RuHX, in the gas", "The ions of RuX2, in the gas", "The ions of RuOₙH2, in the gas", "The ions of RuCp₂₋ₙHₙ, in the gas", "The ions of Ru(MeCp)₂₋ₙHₙ, in the gas", "The ions of RuHₙ, in the gas", "The ions of RuH2Fₙ, in the gas", "The ions of RuH₂₋ₙFₙ, in the gas", "The ions of RuH2Clₙ, in the gas", "The ions of RuH₂₋ₙClₙ, in the gas", "The ions of RuH2(CO)ₙ, in the gas", "The ions of RuH2(PF3)ₙ, in the gas"], "method": {"structure": "The lowest form found of the neutral, a triplet, from starts that the learned potential OrbMol-v2 proposed. It was relaxed in ωB97X-D3(BJ), in PySCF.", "cross_section": "The binary-encounter-Bethe (BEB) model of Kim and Rudd (Phys. Rev. A 50, 3954), a formula with no fitted constant, on the binding and kinetic energies of Hartree–Fock orbitals from PySCF 2.15.1. Those are in def2-TZVP. The level with the largest share (100%) of the orbital that ωB97X-D3(BJ)'s ion lacks is moved to ωB97M-V's vertical ionisation energy, as is any that lies above that, and the others keep Hartree–Fock's energies, which are often too deep. The rates depend strongly on those levels, so they're rougher than the peak. It's the total over all the ions that a collision gives, but leaves out excitation followed by autoionisation. Orbitals of like energies are listed together. Atoms beyond Ne have that basis uncontracted, and SBKJC core potentials, after Huo and Kim (Chem. Phys. Lett. 319, 576). Ionisation from those cores is left out.", "on_G₀W₀'s_levels": "The same sum, on ωB97X-D3(BJ)'s orbitals in that basis, with their binding energies from PySCF's G₀W₀ (density-fitted, by analytic continuation), and with no level moved. Each estimates a band of the photoelectron spectrum, without spin–orbit coupling, though beyond about 20 eV a real band often breaks up into satellites. Levels that DFT puts deeper than 40 eV only keep DFT's energies, and are marked so. A level's make-up is Löwdin's, in the free atoms' orbitals. Each spin has levels of its own, which only roughly stand for the ion's multiplets.", "dipole_and_polarisability": "ωB97M-V without its VV10 term, in PySCF, with all electrons in x2c-TZVPPall and diffuse functions. The polarisability is the electronic part alone, from the dipole in small static fields."}, "checks_against_measurements": ["On 1 measured peak cross section of a transition metal's compound, BEB on Hartree–Fock's levels is off by 0.30 Å² (2.0%), but that is too few to judge. BEB on G₀W₀'s levels is off by 9.7%.", "The rates, and the cross sections away from the peak, aren't checked.", "On 23 measured first photoelectron bands of transition metals' compounds (mostly closed shells), G₀W₀ is off by a mean of 0.25 eV (2.6%) and at most 0.7 eV, which passes the limit of 5% that was set beforehand. Their deeper levels aren't checked.", "On 16 measured polarisabilities (of hydrides, halides, three metallocenes and OsO4), ωB97M-V is off by a mean of 0.31 Å³ (3.6%), which passes the limit of 6% that was set beforehand, as do its trends. It had no case like this one, so this counts as unchecked."], "vertical_ionisation_energy_eV": {"ωB97M-V": 8.36, "PBE0-D3(BJ)": 8.32, "r²SCAN-D4": 8.37, "B2GP-PLYP-D3(BJ)": 8.35, "CCSD(T)": 8.29}, "Hartree–Fock_orbitals_[binding_eV,kinetic_eV,electrons]": [[8.7, 23.1, 1], [9.8, 65.3, 2, "moved to the ionisation energy"], [11.1, 67.2, 2], [11.2, 30.4, 1], [11.9, 19.2, 1], [12.1, 46.9, 1], [12.2, 68.5, 1], [12.8, 55.3, 1], [56.4, 60.3, 2], [57.0, 59.4, 1], [61.1, 59.5, 3], [84.3, 37.2, 1], [88.0, 36.9, 1]], "BEB_cross_section_Å²": {"10 eV": 0.349, "12 eV": 0.919, "15 eV": 2.26, "20 eV": 4.03, "30 eV": 6.03, "50 eV": 7.29, "70 eV": 7.43, "100 eV": 7.13, "200 eV": 5.65, "500 eV": 3.35, "1000 eV": 2.04}, "its_peak": {"eV": 66, "Å²": 7.44}, "BEB_rate_coefficient_for_Maxwellian_electrons_m³_per_s": {"kT = 2 eV": {"value": 4.9e-16, "with_the_methods'_highest_and_lowest_ionisation_energies": [4.8e-16, 5e-16]}, "kT = 3 eV": {"value": 3.1e-15, "with_the_methods'_highest_and_lowest_ionisation_energies": [3.1e-15, 3.1e-15]}, "kT = 5 eV": {"value": 1.6e-14, "with_the_methods'_highest_and_lowest_ionisation_energies": [1.6e-14, 1.6e-14]}, "kT = 10 eV": {"value": 6.6e-14, "with_the_methods'_highest_and_lowest_ionisation_energies": [6.6e-14, 6.6e-14]}}, "on_G₀W₀'s_levels": {"G₀W₀_levels_[binding_eV,kinetic_eV,electrons,make-up]": [[8.1, 63.8, 2, "100% Ru 4d"], [8.5, 39.2, 1, "48% Ru 4d, 25% H 1s"], [9.1, 65.2, 2, "100% Ru 4d"], [9.8, 66.8, 1, "100% Ru 4d"], [10.8, 39.4, 1, "55% Ru 4d, 44% H 1s"], [11.0, 22.0, 1, "68% H 1s"], [11.4, 43.3, 1, "62% Ru 4d, 37% H 1s"], [11.5, 37.8, 1, "47% Ru 4d, 45% H 1s"], [51.0, 60.2, 3, "99% Ru 4p", "DFT's"], [52.7, 60.0, 3, "99% Ru 4p", "DFT's"], [75.3, 37.3, 2, "98% Ru 4s", "DFT's"]], "BEB_cross_section_Å²": {"10 eV": 0.482, "12 eV": 1.38, "15 eV": 2.92, "20 eV": 4.84, "30 eV": 6.96, "50 eV": 8.29, "70 eV": 8.45, "100 eV": 8.09, "200 eV": 6.38, "500 eV": 3.76, "1000 eV": 2.28}, "its_peak": {"eV": 66, "Å²": 8.46}, "BEB_rate_coefficient_for_Maxwellian_electrons_m³_per_s": {"kT = 2 eV": 6.7e-16, "kT = 3 eV": 4e-15, "kT = 5 eV": 2e-14, "kT = 10 eV": 7.8e-14}, "agreement": "Its first level, at 8.11 eV, is 3% below ωB97M-V's vertical ionisation energy without its spin–orbit shift. Its peak is 14% above that on Hartree–Fock's levels, and its rate at kT = 3 eV is 31% above theirs."}, "in_ωB97M-V": {"dipole_moment_D": 3.13, "mean_polarisability_Å³": 6.13}, "atoms_in_ωB97X-D3(BJ)_Å": "Ru 0.000 0.000 0.000; H 0.453 0.634 1.357; H 1.441 -0.572 0.216", "run_times": ["ωB97X-D3(BJ) relaxations of a neutral species, with its vibrations, and its single points in four functionals and with spin–orbit coupling, and its ions at that structure, its Hartree–Fock orbitals and its dipole in small fields, in PySCF (3 atoms): 270 s on 4 vCPUs (AMD EPYC).", "ωB97X-D3(BJ) single points of a neutral and its cation, with the neutral's Hartree–Fock orbitals and G0W0 levels, in PySCF (3 atoms): 15 s on 4 vCPUs (Intel Xeon)."]}